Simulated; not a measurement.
{"formula": "SrF4", "space_group": "C2/m", "property": "orbital make-up of the electronic states", "method": {"name": "r²SCAN, with Löwdin's projections of the states", "program": "our DFT code", "known_error": "In our tests on 61 crystals, our DFT code and VASP agreed within 0.05 eV on a centre and 1 point on a share nine times in ten, but another choice of orbitals often changes a share by 10 to 60% of itself, and typically moves a centre by 0.1 eV, or by 0.3 for an early metal's d and 0.7 for a metal's p."}, "notes": ["Our DFT code projects the states on free atoms' orbitals, made orthogonal by Löwdin's method, and our own script averages over energy, so counts and shares are approximate.", "A shell's centre is the mean energy of the middle 80% of its filled states, over all its element's atoms, and its marks are the means around their 10% and 90% points. Its count includes its share of the bonds, so a formally empty shell has one too.", "What a shell has below the lowest energy that is counted, as in the 2s bands of N, O and F, is left out, so its count can be short.", "Energies are from the valence-band top, and states are counted down to −12 eV. A shell may have gaps between its marks, so its centre is a mean and needn't be a level. Weight in a distant band can pull a mark far out, and the centre too.", "The shares of the highest filled and the lowest empty state are means over any states that are degenerate with them. Those within 0.3 eV can differ, since a flatter band nearby can outweigh that state.", "The rest of the states lies in shells that aren't named, such as most elements' outer s, or in no orbital, as between the atoms. Most metals' empty p shells aren't projected on, so their neighbours' counts and shares take in part of that weight.", "The empty d shell of Sr is projected on for the shares, and not for the counts.", "The d shell of Sr is wide enough to take in part of the neighbours' states, so its weight in the filled states can be too high.", "The remaining notes are on the crystal's structure and ground state.", "The gap of a halide in r²SCAN is typically 25 to 35% too narrow, by our tests."], "values": {"filled_shells": {"F 2p": {"electrons_per_atom": 5.4, "centre_eV": -1.74, "lower_mark_eV": -5.1, "upper_mark_eV": -0.3}}, "shares_within_0.3_eV_of_the_valence_band_top_percent": {"F 2p": 98, "Sr 4d": 1, "the rest": 1}, "shares_within_0.3_eV_of_the_conduction_band_bottom_percent": {"F 2p": 96, "Sr 4d": 1, "the rest": 3}, "shares_of_the_highest_filled_state_percent": {"F 2p": 98, "the rest": 2}, "shares_of_the_lowest_empty_state_percent": {"F 2p": 95, "the rest": 5}}, "structure": {"cell": {"a": 7.038, "b": 4.04, "c": 5.412, "beta": 116.79}, "sites": [["Sr", "2a", 0, 0, 0], ["F", "4i", 0.2731, 0, 0.8331], ["F", "4i", 0.4336, 0, 0.5798]], "relaxed_in": "r²SCAN", "starting_structure": "a calculated one from the Open Quantum Materials Database"}, "ground_state": {"method": "r²SCAN", "program": "our DFT code", "energy_above_hull_meV_per_atom": 78, "magnetic_order": "none"}, "notes_on_the_results": {"notes": ["The remaining notes are on the crystal's structure and ground state.", "The crystal's relaxation began in space group P-1 with 10 atoms in the primitive cell, and ended within 0.03 Å of the higher symmetry of space group C2/m."]}, "run_times": {"this_property": ["Our DFT code, r²SCAN single point with density of states, 2 runs (5 atoms, 8×8×8 k-mesh, 16×16×16 k-mesh for the density of states): 10 to 14 s each on 16 vCPUs (AMD EPYC).", "Of these, the runs added for the analysis of the shells (methods run: r²SCAN) used 2.7 vCPU-minutes.", "Of these, the runs added for the analysis of the band edges (methods run: r²SCAN) used 3.7 vCPU-minutes.", "A calculation may also rest on runs that weren't added for it."]}}